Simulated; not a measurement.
{"formula": "MgB2", "space_group": "P6/mmm", "property": "relaxed structure and ground state", "method": {"name": "rev-vdW-DF2", "program": "VASP 6.6.1", "in_general": "The crystal is relaxed with density functional theory in VASP, a plane-wave PAW code, using rev-vdW-DF2, a nonlocal van der Waals functional, with spin. DFT starts from a learned potential's guess (PET-MAD or PET-OMat) where that lies near the starting structure, and from the starting structure too where the guess goes far. A few collinear magnetic orders are tried wherever a moment survives, and the relaxation keeps the starting symmetry unless such an order lowers it. All this is at 0 K, for perfectly ordered crystals, without zero-point energy, spin–orbit coupling or a Hubbard U. VASP gives the energies, forces and stresses, and our own optimiser moves the atoms and the cell, with the stress corrected for the finite cutoff."}, "values": {"volume_Å3_per_atom": 9.55, "density_g_per_cm3": 2.66, "formation_energy_eV_per_atom": -0.155, "band_gap_eV": 0.0, "magnetic_order": "none"}, "structure": {"cell": {"a": 3.072, "c": 3.506}, "sites": [["Mg", "1a", 0, 0, 0], ["B", "2d", "1/3", "2/3", 0.5]], "relaxed_in": "rev-vdW-DF2", "starting_structure": "a measured one from the Crystallography Open Database", "before_relaxation": {"space_group": "P6/mmm", "cell": {"a": 3.085, "c": 3.523}, "sites": [["Mg", "1a", 0, 0, 0], ["B", "2d", "1/3", "2/3", 0.5]]}}, "measured": ["Measured at an unlisted temperature: a = 3.085 Å and c = 3.523 Å (J. Appl. Chem. USSR, engl. trans. 44, 970, 1971; COD 1000026). The relaxed volume is 1.3% smaller."], "notes_on_the_results": {"notes": ["Relaxed MgB₂: space group P6/mmm, 3 atoms in the primitive cell, 9.55 Å³ per atom, 2.66 g/cm³", "Neighbours: Mg has 12 B at 2.49 Å and 6 Mg at 3.07 Å. B has 3 B at 1.77 Å and 6 Mg at 2.49 Å.", "Formation energy: −0.155 eV per atom, from hcp Mg (space group P6_3/mmc) and α-rhombohedral B (space group R-3m).", "Magnetism: no moments survive from a start with parallel spins.", "Band gap (rev-vdW-DF2): none, so it is a metal. The density of states at the Fermi level, averaged over about 0.1 eV, is 0.23 per eV per atom."]}, "run_times": {"this_calculation": ["VASP, rev-vdW-DF2 single point (3 atoms, 6×6×6 k-mesh, spin-polarised, light settings): 20 s on 16 vCPUs (Intel Xeon).", "The learned potential PET-OMat, finite-difference Hessian to precondition DFT's relaxation, 2 runs (3 atoms): 7 to 8 s each on 4 vCPUs (AMD EPYC).", "VASP, rev-vdW-DF2 relaxation, 2 runs (3 atoms): 26 s (900 k-points, 3 steps) and 49 s (4,335 k-points, 4 steps) on 16 vCPUs.", "VASP, rev-vdW-DF2 single point with band energies (3 atoms, 1,859 k-points, bands at 288 k-points): 28 s on 16 vCPUs (Intel Xeon).", "Together these used 34 vCPU-minutes."]}}